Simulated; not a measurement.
{"material": "amorphous SiO₂/largely crystalline HfO₂ with an oxide layer of 75% Al and 25% Ge", "family": "dipole layers between amorphous silica and largely crystalline hafnia", "design": {"dopant": "Ge", "codopant": "Al", "share": 75}, "added_cations_1e14_per_cm2": {"Al": 5.44, "Ge": 1.81}, "method": "Learned potentials made this structure. NEP89 quenched the two films, and PET-MAD relaxed them, and then, with every mass set to 25 u, melted the middle of the stack at 5000 K, held it at 3200 K for 4.5 ps, cooled it to 1400 K in 9 ps and then to 100 K, and relaxed it. r²SCAN at 500 eV (PAW, Γ point, dipole correction) then relaxed it for up to 12 steps, towards 0.12 eV/Å. Atoms tagged 0 stayed where the potentials put them, and those tagged 2 moved as one body. The undoped stacks' and crystalline oxides' values were calculated beforehand in the DFT code, with the same PAW files. A threshold shift is the vacuum step of a blank, which is the same stack with a layer of HfO₂, less this stack's.", "check_against_measurements": "This method missed its check: for six elements, differences between mean shifts were 0.32 V off, where 0.25 was allowed and predicting no change gives 0.44. That supports a large change's direction, and not its size. The other quantities are unchecked. Measured with Al alone, in other stacks: +40 mV for each 10¹⁴/cm² (Suarez-Segovia et al., IEEE Electron Device Letters), and +0.12 V for 0.56 nm of its oxide (Zheng et al., IEEE Transactions on Electron Devices, 2022). No measured shift was compared for Ge.", "limits": "There is no silicon channel, gate metal or fixed charge, and the layer was put at the interface by hand. The potentials have no explicit long-range electrostatics. PET-MAD's energies favour large dipoles more than r²SCAN's do, so it probably exaggerates differences between layers. The slab's free faces can set its gap. The melt's height is fixed by an assumed volume for each oxide, which the added thickness mostly repeats.", "note": "This is one small glass. Its step scatters from glass to glass by 0.6 to 1.2 V, depending on the layer, so only the mean of many is a prediction. A state's shares are as the DFT code divides it among the atoms, and another division would give other shares.", "zero_of_the_shifts": "The blank only adds HfO₂ to HfO₂, which should shift nothing, yet its vacuum step lies 0.26 ± 0.05 V from that of the stack with no layer, for an unknown cause. So the zero of these shifts is unsure by about that much, and those from the blank were mostly more negative than the measured ones.", "threshold_shift_of_all_cells_V": {"mean": 0.224, "standard_error": 0.083, "cells": 125, "mean_from_the_stack_with_no_layer": 0.476}, "left_out_of_the_mean_because": "the gap was under 0.2 eV", "r2SCAN": {"vacuum_step_hafnia_less_silica_eV": -3.626, "slab_gap_eV": 0.031, "highest_filled_state_shares": {"O": 0.95, "Si": 0.04, "Hf": 0.0, "Al": 0.0, "Ge": 0.0}, "lowest_empty_state_shares": {"O": 0.41, "Si": 0.0, "Hf": 0.56, "Al": 0.01, "Ge": 0.02}, "threshold_shift_V": 2.106, "largest_force_left_eV_per_angstrom": 0.1, "dopants": {"Al": {"effective_coordination_number": 3.88, "oxygen_bond_angstrom": 1.76, "share_of_its_oxygens_on_Si": 0.32, "share_of_its_oxygens_on_Hf": 0.58}, "Ge": {"effective_coordination_number": 4.31, "oxygen_bond_angstrom": 1.79, "share_of_its_oxygens_on_Si": 0.11, "share_of_its_oxygens_on_Hf": 0.89}}, "Si_O_Si_bridges": 42, "oxygens_on_one_Si": 12, "O_O_bonds": 0}, "structure_from_the_learned_potentials": {"cell_angstrom": [10.5, 10.5, 29.0], "elements": "O Si O Si O O O Si O O Si Si O O Si Si O Si O Si O O O O O O Si O O Si Si O Si O O O O O O O O O Si O Si Si Si Si O O O O O O O O Si Si O O O O Si Si O O Si O O O O Si O O Hf O Hf O O O O O O O Hf Hf O Hf O O O O O O O O O O O Hf O Hf O O O Hf Hf O Hf O Hf O O O O Hf O O O O O Hf Hf Hf O Hf O Hf O O O O O Hf Hf O Hf Hf Hf O Hf O Hf O Al O Al Al O O O O Ge O O O O O O O Ge O Al Al Al", "tags": "100110101110011100010110001110011100100000011001011110001000101100111110121121111111111222122111222222212111222122212121222111112221211222211122111111111111111111111", "positions_angstrom": [[5.848, 1.373, 12.297], [8.084, 5.656, 6.683], [2.458, 1.23, 7.879], [1.296, 1.948, 11.201], [4.213, 6.259, 10.009], [4.621, 7.228, 5.588], [2.123, 2.744, 10.043], [8.967, 0.831, 7.267], [4.328, 7.771, 12.084], [6.612, 8.835, 11.05], [2.918, 1.976, 13.838], [7.81, 8.662, 6.884], [7.625, 8.585, 8.518], [8.269, 6.936, 10.495], [3.339, 6.734, 11.29], [7.876, 8.472, 10.107], [8.011, 5.58, 8.311], [2.859, 3.557, 5.85], [8.404, 7.239, 6.356], [9.014, 5.097, 14.392], [5.014, 1.647, 7.326], [6.727, 1.002, 14.856], [0.104, 2.836, 11.866], [6.356, 9.006, 6.252], [0.539, 3.223, 8.048], [4.599, 8.04, 8.051], [6.344, 2.558, 11.272], [9.34, 4.513, 10.303], [6.795, 7.331, 13.2], [5.016, 5.669, 6.002], [3.93, 6.607, 8.478], [5.604, 9.548, 13.423], [1.252, 7.396, 9.3], [2.971, 5.429, 12.117], [9.648, 1.973, 6.319], [4.716, 5.544, 7.58], [0.727, 0.522, 10.756], [10.43, 6.488, 9.035], [6.643, 5.344, 5.918], [5.637, 10.237, 8.841], [2.336, 6.854, 8.235], [2.965, 3.714, 7.461], [6.07, 1.26, 8.473], [7.947, 2.658, 11.554], [5.833, 8.327, 12.362], [10.417, 3.417, 6.529], [4.815, 8.59, 6.522], [9.306, 8.287, 14.819], [9.85, 0.458, 8.562], [8.126, 9.065, 15.642], [0.709, 6.413, 17.558], [2.372, 1.572, 12.391], [1.918, 7.341, 10.792], [3.967, 4.629, 5.255], [7.546, 1.38, 7.825], [0.984, 8.976, 9.127], [5.702, 0.605, 13.671], [3.644, 0.997, 6.737], [3.87, 9.921, 6.307], [9.304, 4.615, 6.298], [5.487, 3.831, 11.66], [1.226, 3.705, 5.546], [9.013, 5.881, 9.53], [9.211, 3.65, 11.633], [8.76, 9.914, 6.479], [3.258, 1.998, 5.49], [10.432, 10.053, 9.729], [4.214, 1.029, 14.371], [6.044, 2.267, 9.738], [8.233, 2.704, 16.441], [9.177, 9.375, 10.501], [2.073, 2.758, 8.414], [8.417, 2.63, 20.045], [3.279, 9.089, 21.923], [10.398, 2.809, 19.468], [0.124, 8.369, 15.82], [1.526, 7.975, 22.209], [1.632, 7.387, 20.091], [1.582, 10.142, 17.037], [0.583, 4.782, 19.507], [1.746, 2.39, 20.077], [5.044, 7.865, 20.118], [0.462, 3.272, 17.454], [7.5, 0.071, 18.352], [4.659, 3.794, 18.346], [6.876, 6.143, 19.542], [4.955, 2.621, 20.024], [10.277, 0.062, 23.311], [8.526, 4.16, 23.738], [5.025, 4.159, 23.745], [10.168, 1.004, 18.608], [8.528, 1.354, 23.686], [1.529, 9.414, 23.735], [6.485, 7.685, 18.087], [5.277, 6.727, 15.768], [8.656, 5.512, 19.314], [10.276, 9.09, 21.922], [8.525, 9.412, 23.737], [5.026, 6.602, 23.688], [3.278, 5.309, 23.314], [10.274, 1.312, 21.727], [3.279, 0.059, 23.314], [1.524, 6.603, 23.68], [2.565, 9.178, 15.09], [1.523, 1.355, 23.684], [3.33, 1.024, 19.71], [10.234, 6.778, 19.474], [6.195, 2.383, 17.722], [6.777, 0.06, 23.314], [3.279, 3.84, 21.923], [8.525, 2.724, 22.212], [5.015, 9.695, 16.694], [6.773, 3.84, 21.924], [3.278, 1.313, 21.732], [5.027, 9.41, 23.741], [3.415, 6.644, 19.584], [6.771, 6.563, 21.732], [4.97, 5.271, 19.747], [6.774, 9.091, 21.922], [10.2, 8.646, 18.623], [10.276, 6.562, 21.727], [8.525, 7.975, 22.211], [6.775, 5.308, 23.316], [0.757, 10.159, 14.951], [3.534, 1.709, 17.784], [6.626, 9.101, 19.502], [8.177, 7.914, 20.104], [1.937, 7.541, 16.37], [1.529, 4.161, 23.737], [3.278, 6.563, 21.73], [5.03, 1.353, 23.69], [4.991, 3.934, 16.204], [8.528, 6.601, 23.681], [7.892, 0.43, 16.31], [6.734, 1.649, 19.496], [10.278, 3.838, 21.922], [5.027, 7.972, 22.212], [1.528, 2.724, 22.21], [10.278, 5.309, 23.311], [10.095, 4.181, 15.104], [3.456, 0.292, 16.295], [2.988, 4.916, 18.215], [5.026, 2.722, 22.214], [6.775, 1.314, 21.73], [4.124, 5.23, 15.292], [2.562, 5.924, 15.547], [4.218, 4.394, 12.622], [1.264, 4.789, 17.89], [9.15, 6.712, 14.518], [6.523, 4.84, 17.925], [5.276, 0.106, 19.762], [5.07, 5.278, 13.836], [0.63, 10.071, 18.577], [8.915, 4.689, 12.859], [2.037, 10.089, 19.612], [9.816, 0.98, 15.724], [9.92, 9.314, 13.714], [7.473, 4.961, 15.133], [3.511, 7.642, 17.731], [3.36, 3.489, 13.914], [6.826, 3.782, 16.54], [1.912, 1.435, 15.002], [5.131, 7.965, 16.963], [6.339, 6.261, 14.422], [9.988, 2.758, 16.086]]}, "structure_after_r2SCAN": {"cell_angstrom": [10.5, 10.5, 29.0], "elements": "O Si O Si O O O Si O O Si Si O O Si Si O Si O Si O O O O O O Si O O Si Si O Si O O O O O O O O O Si O Si Si Si Si O O O O O O O O Si Si O O O O Si Si O O Si O O O O Si O O Hf O Hf O O O O O O O Hf Hf O Hf O O O O O O O O O O O Hf O Hf O O O Hf Hf O Hf O Hf O O O O Hf O O O O O Hf Hf Hf O Hf O Hf O O O O O Hf Hf O Hf Hf Hf O Hf O Hf O Al O Al Al O O O O Ge O O O O O O O Ge O Al Al Al", "tags": "100110101110011100010110001110011100100000011001011110001000101100111110121121111111111222122111222222212111222122212121222111112221211222211122111111111111111111111", "positions_angstrom": [[5.918, 1.271, 12.33], [8.084, 5.656, 6.683], [2.458, 1.23, 7.879], [1.291, 1.959, 11.207], [4.188, 6.226, 10.014], [4.621, 7.228, 5.588], [2.112, 2.751, 10.052], [8.967, 0.831, 7.267], [4.337, 7.703, 12.113], [6.638, 8.805, 11.13], [2.916, 1.959, 13.922], [7.81, 8.662, 6.884], [7.625, 8.585, 8.518], [8.27, 6.957, 10.496], [3.327, 6.706, 11.296], [7.866, 8.493, 10.106], [8.011, 5.58, 8.311], [2.859, 3.557, 5.85], [8.404, 7.239, 6.356], [9.036, 4.999, 14.483], [5.014, 1.647, 7.326], [6.736, 0.882, 14.923], [0.069, 2.82, 11.856], [6.356, 9.006, 6.252], [0.539, 3.223, 8.048], [4.599, 8.04, 8.051], [6.314, 2.492, 11.293], [9.306, 4.544, 10.348], [6.771, 7.272, 13.291], [5.016, 5.669, 6.002], [3.93, 6.607, 8.478], [5.555, 9.478, 13.484], [1.252, 7.395, 9.295], [2.952, 5.426, 12.176], [9.648, 1.973, 6.319], [4.716, 5.544, 7.58], [0.752, 0.516, 10.775], [10.43, 6.488, 9.035], [6.643, 5.344, 5.918], [5.637, 10.237, 8.841], [2.336, 6.854, 8.235], [2.965, 3.714, 7.461], [6.07, 1.26, 8.473], [7.9, 2.696, 11.622], [5.836, 8.269, 12.41], [10.417, 3.417, 6.529], [4.815, 8.59, 6.522], [9.369, 8.173, 14.977], [9.85, 0.458, 8.562], [8.188, 8.965, 15.784], [0.82, 6.292, 17.711], [2.362, 1.685, 12.453], [1.911, 7.318, 10.798], [3.967, 4.629, 5.255], [7.546, 1.38, 7.825], [0.984, 8.976, 9.127], [5.716, 0.533, 13.706], [3.644, 0.997, 6.737], [3.87, 9.921, 6.307], [9.304, 4.615, 6.298], [5.346, 3.668, 11.732], [1.226, 3.705, 5.546], [9.004, 5.899, 9.531], [9.184, 3.657, 11.656], [8.76, 9.914, 6.479], [3.258, 1.998, 5.49], [10.436, 10.06, 9.728], [4.235, 1.016, 14.418], [6.076, 2.278, 9.747], [8.267, 2.594, 16.526], [9.173, 9.397, 10.509], [2.073, 2.758, 8.414], [8.519, 2.473, 20.209], [3.39, 8.912, 22.079], [10.494, 2.693, 19.616], [0.198, 8.239, 15.973], [1.638, 7.798, 22.365], [1.744, 7.232, 20.261], [1.649, 10.088, 17.159], [0.71, 4.655, 19.642], [1.837, 2.241, 20.243], [5.159, 7.695, 20.271], [0.5, 3.168, 17.579], [7.556, -0.066, 18.429], [4.764, 3.646, 18.488], [6.968, 6.008, 19.647], [5.055, 2.478, 20.182], [10.388, -0.115, 23.467], [8.637, 3.982, 23.894], [5.136, 3.982, 23.901], [10.274, 0.882, 18.796], [8.64, 1.176, 23.842], [1.64, 9.236, 23.891], [6.552, 7.563, 18.208], [5.3, 6.586, 15.882], [8.758, 5.372, 19.454], [10.387, 8.912, 22.078], [8.637, 9.234, 23.893], [5.137, 6.425, 23.844], [3.389, 5.132, 23.47], [10.385, 1.135, 21.883], [3.39, -0.119, 23.47], [1.635, 6.426, 23.836], [2.636, 9.08, 15.253], [1.634, 1.178, 23.84], [3.442, 0.879, 19.847], [10.347, 6.636, 19.606], [6.284, 2.261, 17.868], [6.888, -0.117, 23.47], [3.39, 3.662, 22.079], [8.636, 2.546, 22.368], [5.055, 9.568, 16.802], [6.884, 3.663, 22.08], [3.39, 1.135, 21.888], [5.138, 9.233, 23.897], [3.516, 6.493, 19.715], [6.882, 6.386, 21.888], [5.077, 5.126, 19.888], [6.885, 8.914, 22.078], [10.324, 8.52, 18.801], [10.388, 6.384, 21.883], [8.636, 7.798, 22.367], [6.886, 5.131, 23.472], [0.808, 10.06, 15.104], [3.619, 1.57, 17.926], [6.732, 8.972, 19.633], [8.271, 7.765, 20.252], [2.032, 7.397, 16.48], [1.641, 3.984, 23.893], [3.389, 6.385, 21.886], [5.141, 1.176, 23.846], [5.047, 3.776, 16.311], [8.639, 6.423, 23.837], [7.901, 0.338, 16.394], [6.84, 1.49, 19.63], [10.389, 3.66, 22.078], [5.138, 7.795, 22.368], [1.64, 2.546, 22.366], [10.389, 5.132, 23.466], [10.103, 4.072, 15.213], [3.536, 0.2, 16.371], [3.082, 4.762, 18.368], [5.137, 2.545, 22.37], [6.886, 1.137, 21.886], [4.11, 4.971, 15.329], [2.603, 5.755, 15.694], [4.166, 4.366, 12.683], [1.362, 4.657, 18.007], [9.174, 6.611, 14.664], [6.606, 4.73, 18.022], [5.355, -0.045, 19.908], [5.085, 5.174, 13.904], [0.74, 9.957, 18.711], [8.953, 4.646, 12.941], [2.155, 9.947, 19.742], [9.858, 0.865, 15.88], [9.993, 9.203, 13.879], [7.484, 4.856, 15.213], [3.59, 7.498, 17.872], [3.339, 3.492, 14.1], [6.87, 3.683, 16.614], [1.934, 1.354, 15.078], [5.2, 7.829, 17.072], [6.323, 6.184, 14.502], [10.02, 2.654, 16.203]]}, "run_times": ["melt and quench of 2 cells with the learned potential PET-MAD, 64 runs (165 atoms): 2,256 to 6,742 s each on 4 vCPUs (AMD EPYC, Intel Xeon).", "r²SCAN relaxation, 128 runs (165 atoms): 96 to 715 s each on 16 vCPUs (AMD EPYC, Intel Xeon).", "HSE06 single point, 4 runs (165 atoms): 383 to 537 s each on 16 vCPUs (AMD EPYC)."]}